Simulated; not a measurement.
{"formula": "LiSr2AlSi2", "space_group": "Ibam", "property": "electric field gradients and quadrupole couplings", "method": {"name": "r²SCAN", "program": "dft", "known_error": "In our tests on 74 crystals, 83 quadrupole couplings of various elements lay typically 10% from the measured ones, and within 25% four times in five, though small ones can be far off."}, "notes": ["The gradients are for atoms at rest. Vzz is the tensor's principal value of largest size. A coupling is the size of eQVzz/h, for the isotope's tabulated quadrupole moment Q (Stone, IAEA, INDC(NDS)-0833, 2021)."], "caution": "Some of these results are doubtful; see the notes after them.", "structure": {"cell": {"a": 6.309, "b": 14.424, "c": 6.295}, "sites": [["Li", "4a", 0, 0, 0.25], ["Sr", "8j", 0.2385, 0.163, 0], ["Al", "4b", 0.5, 0, 0.25], ["Si", "8j", 0.2309, 0.3981, 0]], "relaxed_in": "r²SCAN", "starting_structure": "a calculated one from the Alexandria database"}, "values": {"sites": {"Li": {"Vzz_1e21_V_per_m2": 0.06, "asymmetry": 0.52, "isotope": "7Li", "quadrupole_coupling_size_MHz": 0.055, "highest_NQR_line_MHz": 0.029}, "Sr": {"Vzz_1e21_V_per_m2": 2.4, "asymmetry": 0.98, "isotope": "87Sr", "quadrupole_coupling_size_MHz": 17.7, "highest_NQR_line_MHz": 2.71}, "Al": {"Vzz_1e21_V_per_m2": 0.79, "asymmetry": 0.7, "Vzz_axis": "along c", "isotope": "27Al", "quadrupole_coupling_size_MHz": 2.79, "highest_NQR_line_MHz": 0.777}, "Si": {"Vzz_1e21_V_per_m2": -1.68, "asymmetry": 0.77}}}, "ground_state": {"method": "r²SCAN", "program": "dft", "energy_above_hull_meV_per_atom": 0, "magnetic_order": "none"}, "notes_on_the_results": {"notes": ["By Löwdin's projections, Al's p orbital along the axis of Vzz holds 0.60 electrons, and the two across it 0.71 each on average. These counts move charge from anions to cations, so they compare only between sites with like neighbours, and to about 0.03 electron. In our tests an imbalance of under 0.2 electron followed the gradient poorly.", "At Li, Sr and Si, a coarser mesh of k-points may change the gradient by up to a quarter, or by 0.04 × 10²¹ V/m² where it is small.", "Where the asymmetry is near 1, Vzz's sign and axis say little.", "The remaining notes are on the crystal's structure and ground state.", "The ground state's bands, in r²SCAN, touch or overlap only slightly, and that functional can close a real gap."]}, "run_times": {"this_property": ["r²SCAN single point with electric field gradients, 2 runs (12 atoms): 6 s (320 k-points) and 8 s (600 k-points) on 16 vCPUs (Intel Xeon).", "r²SCAN single point (12 atoms, 320 k-points): 12 s on 16 vCPUs (Intel Xeon).", "Together these used 6.9 vCPU-minutes."]}}